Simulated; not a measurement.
{"formula": "RbSiHSe3", "space_group": "C2/m", "property": "electric field gradients and quadrupole couplings", "method": {"name": "r²SCAN+rVV10", "program": "dft", "known_error": "In our tests on 74 crystals, 83 quadrupole couplings of various elements lay typically 10% from the measured ones, and within 25% four times in five, though small ones can be far off."}, "notes": ["The gradients are for atoms at rest. Vzz is the tensor's principal value of largest size. A coupling is the size of eQVzz/h, for the isotope's tabulated quadrupole moment Q (Stone, IAEA, INDC(NDS)-0833, 2021). A site's number counts its element's sites in the structure's order.", "Our tests had no ²H.", "The remaining notes are on the crystal's structure and ground state.", "The gap in r²SCAN+rVV10 is typically 20 to 30% too narrow, by our tests."], "caution": "Some of these results are doubtful; see the notes after them.", "values": {"sites": {"Rb": {"Vzz_1e21_V_per_m2": 1.85, "asymmetry": 0.85, "Vzz_axis": "towards a neighbouring Se", "isotope": "87Rb", "quadrupole_coupling_size_MHz": 5.97, "highest_NQR_line_MHz": 3.33}, "Si": {"Vzz_1e21_V_per_m2": -2.11, "asymmetry": 0.71}, "H": {"Vzz_1e21_V_per_m2": 0.29, "asymmetry": 0.22, "isotope": "2H", "quadrupole_coupling_size_MHz": 0.02, "highest_NQR_line_MHz": 0.016}, "Se1": {"Vzz_1e21_V_per_m2": -32.2, "asymmetry": 0.37}, "Se2": {"Vzz_1e21_V_per_m2": -25.2, "asymmetry": 0.84}}}, "structure": {"cell": {"a": 13.211, "b": 7.435, "c": 6.578, "beta": 110.47}, "sites": [["Rb", "4i", 0.1484, 0, 0.7606], ["Si", "4i", 0.4353, 0, 0.6478], ["H", "4g", 0, 0.2439, 0], ["Se", "4i", 0.3795, 0, 0.274], ["Se", "8j", 0.1157, 0.241, 0.2418]], "relaxed_in": "r²SCAN+rVV10", "starting_structure": "a calculated one from the Alexandria database"}, "ground_state": {"method": "r²SCAN+rVV10", "program": "dft", "energy_above_hull_meV_per_atom": 20, "magnetic_order": "none"}, "notes_on_the_results": {"notes": ["Where the asymmetry is near 1, Vzz's sign and axis say little."]}, "run_times": {"this_property": ["r²SCAN+rVV10 single point with electric field gradients (12 atoms, 135 k-points): 13 s on 16 vCPUs (Intel Xeon)."]}}